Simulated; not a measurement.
{"material": "LaAl₀.₂₅Sc₀.₇₅O₃/Ba₀.₅Sr₀.₅TiO₃ on Ba₀.₅Sr₀.₅TiO₃(001)", "family": "junctions of perovskite oxides", "design": {"substrate": "Ba0.5Sr0.5TiO3", "face": "001", "first": "LaAl0.25Sc0.75O3", "second": "Ba0.5Sr0.5TiO3"}, "junction": "LaAl₀.₂₅Sc₀.₇₅O₃/Ba₀.₅Sr₀.₅TiO₃ on Ba₀.₅Sr₀.₅TiO₃(001)", "structure": "perovskite", "substrate": "Ba₀.₅Sr₀.₅TiO₃", "face": "(001)", "method": {"program": "dft", "version": "0.2.0 for most permittivities and relaxations of superlattices", "settings": "PAW at 520 eV. Each layer is relaxed in r²SCAN as a strained bulk crystal. Its band edges are those of a dielectric-dependent hybrid, which is PBE0 with its share of exact exchange set once to the inverse of the layer's electronic permittivity in r²SCAN. r²SCAN adds the shifts from a finer k-mesh and from spin–orbit coupling. The potentials at the atoms of an r²SCAN superlattice line up the two layers, whose middles are held while the interfaces relax, and the barriers are the mean of its two interfaces'."}, "check_against_measurements": {"summary": "The barrier for holes was compared with five measured junctions (Schafranek et al., 2011; Treske et al., 2015; Baniecki et al., 2017; Kim et al., 2019; Hoffmann et al., 2026), which are too few for a verdict. Two of the five are photoemission values that their authors think 0.3 and 0.4 eV too small, and two more junctions were left out since laboratories disagree. Its mean error was 0.58 eV in a value, more than the measured values' mean size of 0.34 eV, and 0.43 eV in a change between two junctions, which beats predicting no change (0.73 eV) only through one of the five. Two barriers calculated as 1.1 eV were measured as 0.16 and 0.30 eV, and one calculated as −0.54 eV as 0.15 eV. HSE06, which hadn't been chosen beforehand, did better on the same five, with 0.37 eV in a value and 0.16 eV in a change. The barrier for electrons did worse than predicting no change, with a mean error of 1.2 eV on six junctions, whose values were derived from valence offsets and gaps, or from tunnelling fits that their authors call underestimates (Kim et al., 2017 and 2019; Cho et al., 2021). Alloys and the gaps are unchecked.", "properties": {"barrier for holes": {"bar": "missed, with too few cases, an error in a change of 0.43 eV, against a bar of 0.35 and 0.73 for predicting no change, and an error in a value of 0.58 eV, against a bar of 0.17", "least_change_taken_as_resolved": "0.75 eV"}}, "failed": {"barrier for electrons": "an error in a change of 0.83 eV, against a bar of 0.13 and 0.27 for predicting no change"}}, "warnings": "An alloy is one small ordered cell, the interfaces are undoped, and the atoms don't vibrate. Whether a layer could be grown, or would relax its strain, separate or take another structure, is untested. Each bulk layer keeps a centre of inversion, so a ferroelectric is calculated unpolarised. The superlattice's free planes can polarise. In five junctions with a titanate, barring their moves in the plane changed the r²SCAN line-up by up to 0.05 eV. Relaxed in the DFT code's r²SCAN, eleven alloys' lattice constants lay from 0.1% below to 0.8% above the interpolated ones, so an alloy's strains can be out by that much. Two B cations in equal amounts are in rock-salt order, whose gap may be far from a random alloy's. The layers share an AO plane at one interface and a BO₂ plane at the other, and the barriers are the mean of the two. Those planes leave no charge even where the cations' valences differ, so any electron gas is left out.", "definitions": "The barrier for electrons is the second layer's conduction edge less the first's, and that for holes is the first's valence edge less the second's. Of the four methods, the last is the result, and the only one that the check against measurements speaks of. The substrate only sets the lattice in the plane. Strain is positive under tension, against a lattice that in an alloy is interpolated linearly between calculated ones.", "barriers_from_the_first_layer_into_the_second_eV": {"r²SCAN": {"electrons": -2.332, "holes": -0.02}, "HSE06": {"electrons": -2.565, "holes": -0.036}, "dielectric-dependent hybrid": {"electrons": -2.701, "holes": -0.299}, "that hybrid with spin–orbit coupling": {"electrons": -2.718, "holes": -0.298}}, "calculated_alignment": "straddling (type I)", "layers": [{"material": "LaAl₀.₂₅Sc₀.₇₅O₃", "is_an_ordered_model_of_an_alloy": true, "strains_along_the_cell_vectors_in_the_plane_percent": [-0.96, -0.96], "principal_strains_in_the_plane_percent": [-0.96, -0.96], "strain_along_the_growth_percent": 1.04, "mean_bonds_A": {"Al–O": 1.945, "Sc–O": 2.08}, "mean_B_O_B_angles_degrees": {"in the plane": 152.7, "across the plane": 153.6}, "electronic_permittivity_r2scan": 4.6, "share_of_exact_exchange": 0.218, "orbitals_of_the_edges_r2scan": {"valence": {"O 2p": 0.971, "La 5p": 0.009, "La 5d": 0.009}, "conduction": {"O 2p": 0.036, "Sc 3d": 0.55, "La 5d": 0.149, "La 4f": 0.262}}, "gap_eV": {"r²SCAN": 4.565, "HSE06": 5.876, "dielectric-dependent hybrid": 6.302, "that hybrid with spin–orbit coupling": 6.302}, "structure_before_relaxing_A": {"symbols": ["O", "O", "O", "O", "O", "O", "O", "O", "O", "O", "O", "O", "Al", "Sc", "Sc", "Sc", "La", "La", "La", "La"], "cell": [[5.586, 0.0, 0.0], [0.0, 5.586, 0.0], [0.0, 0.0, 8.023179]], "positions": [[1.25685, 1.53615, -0.200558], [4.04985, 1.25685, 0.200558], [1.53615, 4.32915, -0.200558], [4.32915, 4.04985, 0.200558], [0.279329, 0.0, 2.005795], [2.513671, 2.793, 2.005795], [1.25685, 1.53615, 4.212148], [4.04985, 1.25685, 3.811031], [1.53615, 4.32915, 4.212148], [4.32915, 4.04985, 3.811031], [-0.279329, 0.0, 6.017384], [3.072329, 2.793, 6.017384], [0.0, 0.0, 0.0], [2.793, 2.793, 0.0], [0.0, 0.0, 4.01159], [2.793, 2.793, 4.01159], [2.793, 0.0, 2.005795], [0.0, 2.793, 2.005795], [2.793, 0.0, 6.017384], [0.0, 2.793, 6.017384]]}, "structure_after_relaxing_A": {"symbols": ["O", "O", "O", "O", "O", "O", "O", "O", "O", "O", "O", "O", "Al", "Sc", "Sc", "Sc", "La", "La", "La", "La"], "cell": [[5.586, 0.0, 0.0], [0.0, 5.586, 0.0], [0.025685, 0.015507, 8.060209]], "positions": [[1.206446, 1.50957, 7.726396], [4.109007, 1.186696, 0.336985], [1.502678, 4.414811, 7.723225], [4.405239, 4.091938, 0.333813], [0.460475, 0.101457, 1.919922], [2.334481, 2.909724, 2.003311], [1.111287, 1.700964, 4.397349], [3.90787, 1.103258, 3.646669], [1.703815, 4.49825, 4.41354], [4.500398, 3.900544, 3.66286], [5.15121, -0.08595, 6.140287], [3.277204, 2.691783, 6.056898], [-0.0, 0.0, 0.0], [2.793, 2.793, -0.0], [0.012843, 0.007754, 4.030105], [2.805843, 2.800754, 4.030105], [2.842316, -0.160001, 1.96422], [-0.031952, 2.613047, 1.961436], [2.769369, 0.175508, 6.09599], [0.057637, 2.988461, 6.098773]]}}, {"material": "Ba₀.₅Sr₀.₅TiO₃", "is_an_ordered_model_of_an_alloy": true, "strains_along_the_cell_vectors_in_the_plane_percent": [0.0, 0.0], "principal_strains_in_the_plane_percent": [-0.0, -0.0], "strain_along_the_growth_percent": -0.02, "mean_bonds_A": {"Ti–O": 1.975}, "mean_B_O_B_angles_degrees": {"in the plane": 178.2, "across the plane": 180.0}, "electronic_permittivity_r2scan": 5.85, "share_of_exact_exchange": 0.171, "orbitals_of_the_edges_r2scan": {"valence": {"O 2p": 0.999}, "conduction": {"Ti 3d": 0.999}}, "gap_eV": {"r²SCAN": 2.213, "HSE06": 3.275, "dielectric-dependent hybrid": 3.302, "that hybrid with spin–orbit coupling": 3.286}, "structure_before_relaxing_A": {"symbols": ["O", "O", "O", "O", "O", "O", "O", "O", "O", "O", "O", "O", "Ti", "Ti", "Ti", "Ti", "Ba", "Sr", "Ba", "Sr"], "cell": [[5.586, 0.0, 0.0], [0.0, 5.586, 0.0], [0.0, 0.0, 7.9]], "positions": [[1.25685, 1.53615, -0.197495], [4.04985, 1.25685, 0.197495], [1.53615, 4.32915, -0.197495], [4.32915, 4.04985, 0.197495], [0.279307, 0.0, 1.975], [2.513693, 2.793, 1.975], [1.25685, 1.53615, 4.147495], [4.04985, 1.25685, 3.752505], [1.53615, 4.32915, 4.147495], [4.32915, 4.04985, 3.752505], [-0.279307, 0.0, 5.925], [3.072307, 2.793, 5.925], [0.0, 0.0, 0.0], [2.793, 2.793, 0.0], [0.0, 0.0, 3.95], [2.793, 2.793, 3.95], [2.793, 0.0, 1.975], [0.0, 2.793, 1.975], [2.793, 0.0, 5.925], [0.0, 2.793, 5.925]]}, "structure_after_relaxing_A": {"symbols": ["O", "O", "O", "O", "O", "O", "O", "O", "O", "O", "O", "O", "Ti", "Ti", "Ti", "Ti", "Ba", "Sr", "Ba", "Sr"], "cell": [[5.586, 0.0, 0.0], [0.0, 5.586, 0.0], [0.0, 0.0, 7.898296]], "positions": [[1.375028, 1.418006, 7.898141], [4.211375, 1.418339, 0.000289], [1.374625, 4.167661, 7.898007], [4.210972, 4.167994, 0.000155], [0.000126, -0.000227, 1.974574], [2.79262, 2.793185, 1.974574], [1.375028, 1.418006, 3.949303], [4.211375, 1.418339, 3.948859], [1.374625, 4.167661, 3.949437], [4.210972, 4.167994, 3.948993], [5.585874, 0.000227, 5.923722], [2.79338, 2.792815, 5.923722], [-0.0, -0.0, 0.0], [2.793, 2.793, 0.0], [-0.0, -0.0, 3.949148], [2.793, 2.793, 3.949148], [2.792958, -7.7e-05, 1.974574], [1.8e-05, 2.792976, 1.974574], [2.793042, 7.7e-05, 5.923722], [-1.8e-05, 2.793024, 5.923722]]}}], "superlattice": {"thicknesses_A": {"Ba₀.₅Sr₀.₅TiO₃": 21.7, "LaAl₀.₂₅Sc₀.₇₅O₃": 26.2}, "atoms_held": [1, 3, 6, 8, 11, 14, 17, 20, 23, 26, 29, 31, 34, 36, 39, 42, 45, 48, 51, 53, 56, 59, 63, 66, 70, 73, 76, 79, 82, 85, 89, 92, 95, 98, 102, 105, 108, 111, 115, 118], "structure_before_relaxing_A": {"symbols": ["O", "O", "O", "O", "O", "O", "O", "O", "O", "O", "O", "O", "O", "O", "O", "O", "O", "O", "O", "O", "O", "O", "O", "O", "O", "O", "O", "O", "O", "O", "O", "O", "O", "Ti", "Ti", "Ti", "Ti", "Ti", "Ti", "Ti", "Ti", "Ti", "Ti", "Ti", "Ba", "Ba", "Ba", "Sr", "Sr", "Sr", "Ba", "Ba", "Sr", "Sr", "Sr", "O", "O", "O", "O", "O", "O", "O", "O", "O", "O", "O", "O", "O", "O", "O", "O", "O", "O", "O", "O", "O", "O", "O", "O", "O", "O", "O", "O", "O", "O", "O", "O", "O", "O", "O", "O", "O", "O", "O", "Al", "Al", "Al", "Sc", "Sc", "Sc", "Sc", "Sc", "Sc", "Sc", "Sc", "Sc", "Sc", "La", "La", "La", "La", "La", "La", "La", "La", "La", "La", "La", "La", "La"], "cell": [[5.586, 0.0, 0.0], [0.0, 5.586, 0.0], [0.083476, 0.050398, 47.915993]], "positions": [[1.458504, 1.468404, 47.915838], [1.375028, 1.418006, 7.898141], [1.375028, 1.418006, 15.796437], [4.211375, 1.418339, 7.898585], [4.211375, 1.418339, 15.796881], [1.458101, 4.218059, 47.915704], [1.374625, 4.167661, 7.898007], [1.374625, 4.167661, 15.796303], [4.210972, 4.167994, 7.898451], [4.210972, 4.167994, 15.796747], [5.586126, 5.585773, 1.974574], [5.586126, 5.585773, 9.87287], [5.586126, 5.585773, 17.771166], [2.79262, 2.793185, 1.974574], [2.79262, 2.793185, 9.87287], [2.79262, 2.793185, 17.771166], [1.375028, 1.418006, 3.949303], [1.375028, 1.418006, 11.847599], [1.375028, 1.418006, 19.745895], [4.211375, 1.418339, 3.948859], [4.211375, 1.418339, 11.847155], [4.211375, 1.418339, 19.745451], [1.374625, 4.167661, 3.949437], [1.374625, 4.167661, 11.847733], [1.374625, 4.167661, 19.746029], [4.210972, 4.167994, 3.948993], [4.210972, 4.167994, 11.847289], [4.210972, 4.167994, 19.745585], [5.585874, 5.586227, 5.923722], [5.585874, 5.586227, 13.822018], [2.79338, 2.792815, 5.923722], [2.79338, 2.792815, 13.822018], [2.79338, 2.792815, 21.720314], [0.0, 0.0, -0.0], [5.586, 5.586, 7.898296], [5.586, 5.586, 15.796592], [2.793, 2.793, 7.898296], [2.793, 2.793, 15.796592], [5.586, 5.586, 3.949148], [5.586, 5.586, 11.847444], [5.586, 5.586, 19.74574], [2.793, 2.793, 3.949148], [2.793, 2.793, 11.847444], [2.793, 2.793, 19.74574], [2.792958, 5.585923, 1.974574], [2.792958, 5.585923, 9.87287], [2.792958, 5.585923, 17.771166], [5.586018, 2.792976, 1.974574], [5.586018, 2.792976, 9.87287], [5.586018, 2.792976, 17.771166], [2.793042, 5.586077, 5.923722], [2.793042, 5.586077, 13.822018], [5.585982, 2.793024, 5.923722], [5.585982, 2.793024, 13.822018], [5.585982, 2.793024, 21.720314], [1.187182, 1.49794, 23.401553], [1.212867, 1.513447, 31.461762], [1.238552, 1.528954, 39.521971], [4.115428, 1.190572, 24.072351], [4.141113, 1.20608, 32.13256], [4.166798, 1.221587, 40.192769], [4.109007, 1.186696, 0.336985], [1.483414, 4.40318, 23.398382], [1.509099, 4.418687, 31.458591], [1.534784, 4.434194, 39.5188], [4.41166, 4.095815, 24.069179], [4.437345, 4.111322, 32.129388], [4.46303, 4.126828, 40.189597], [4.405239, 4.091938, 0.333813], [0.466896, 0.105334, 25.655288], [0.492581, 0.120841, 33.715497], [0.518266, 0.136348, 41.775706], [2.340902, 2.9136, 25.738677], [2.366587, 2.929107, 33.798886], [2.392272, 2.944614, 41.859095], [1.117708, 1.70484, 28.132715], [1.143393, 1.720347, 36.192924], [1.169078, 1.735854, 44.253133], [3.914291, 1.107134, 27.382035], [3.939976, 1.122642, 35.442244], [3.965661, 1.138149, 43.502453], [1.710236, 4.502126, 28.148906], [1.735921, 4.517634, 36.209115], [1.761606, 4.53314, 44.269324], [4.506819, 3.90442, 27.398226], [4.532504, 3.919927, 35.458435], [4.558189, 3.935434, 43.518644], [5.131946, 5.48842, 21.815444], [5.157631, 5.503927, 29.875653], [5.183316, 5.519434, 37.935862], [5.209001, 5.534941, 45.996071], [3.283625, 2.695659, 29.792264], [3.30931, 2.711166, 37.852473], [3.334995, 2.726673, 45.912682], [5.592421, 5.589877, 23.735366], [5.618106, 5.605384, 31.795575], [5.643791, 5.620891, 39.855784], [2.799421, 2.796876, 23.735366], [2.825106, 2.812383, 31.795575], [2.850791, 2.82789, 39.855784], [2.793, 2.793, -0.0], [5.605264, 5.597631, 27.765471], [5.630949, 5.613138, 35.82568], [5.656634, 5.628644, 43.885889], [2.812264, 2.80463, 27.765471], [2.837949, 2.820138, 35.82568], [2.863634, 2.835644, 43.885889], [2.848737, 5.429876, 25.699586], [2.874422, 5.445383, 33.759795], [2.900107, 5.46089, 41.820004], [5.560469, 2.616924, 25.696802], [5.586154, 2.63243, 33.757011], [5.611839, 2.647938, 41.81722], [2.750105, 0.163878, 21.771147], [2.77579, 0.179385, 29.831356], [2.801475, 0.194892, 37.891565], [2.82716, 0.210399, 45.951774], [0.064058, 2.992337, 29.834139], [0.089743, 3.007844, 37.894348], [0.115428, 3.023351, 45.954557]]}, "structure_after_relaxing_A": {"symbols": ["O", "O", "O", "O", "O", "O", "O", "O", "O", "O", "O", "O", "O", "O", "O", "O", "O", "O", "O", "O", "O", "O", "O", "O", "O", "O", "O", "O", "O", "O", "O", "O", "O", "Ti", "Ti", "Ti", "Ti", "Ti", "Ti", "Ti", "Ti", "Ti", "Ti", "Ti", "Ba", "Ba", "Ba", "Sr", "Sr", "Sr", "Ba", "Ba", "Sr", "Sr", "Sr", "O", "O", "O", "O", "O", "O", "O", "O", "O", "O", "O", "O", "O", "O", "O", "O", "O", "O", "O", "O", "O", "O", "O", "O", "O", "O", "O", "O", "O", "O", "O", "O", "O", "O", "O", "O", "O", "O", "O", "Al", "Al", "Al", "Sc", "Sc", "Sc", "Sc", "Sc", "Sc", "Sc", "Sc", "Sc", "Sc", "La", "La", "La", "La", "La", "La", "La", "La", "La", "La", "La", "La", "La"], "cell": [[5.586, 0.0, 0.0], [0.0, 5.586, 0.0], [0.083476, 0.050398, 47.915993]], "positions": [[1.315844, 1.552895, 47.583869], [1.375028, 1.418006, 7.898141], [1.333956, 1.412801, 15.784695], [4.211375, 1.418339, 7.898585], [4.169879, 1.429385, 15.843402], [1.612649, 4.455455, 47.550756], [1.374625, 4.167661, 7.898007], [1.333317, 4.167064, 15.777115], [4.210972, 4.167994, 7.898451], [4.16374, 4.159204, 15.840124], [5.705287, 5.636168, 1.964648], [5.586126, 5.585773, 9.87287], [5.655097, 5.563529, 17.788986], [2.608209, 2.787252, 2.058185], [2.79262, 2.793185, 9.87287], [2.66736, 2.792819, 17.800346], [1.337572, 1.401208, 4.03578], [1.375028, 1.418006, 11.847599], [1.41232, 1.356303, 19.951887], [4.17566, 1.429186, 3.923747], [4.211375, 1.418339, 11.847155], [4.223014, 1.374301, 19.660176], [1.316822, 4.174226, 4.015491], [1.374625, 4.167661, 11.847733], [1.466132, 4.201328, 19.971169], [4.169492, 4.171043, 3.910095], [4.210972, 4.167994, 11.847289], [4.237746, 4.142194, 19.679748], [5.549146, 5.584251, 5.936989], [5.585874, 5.586227, 13.822018], [2.798253, 2.798471, 5.94448], [2.79338, 2.792815, 13.822018], [3.066862, 2.69871, 21.657778], [-0.044613, 0.022528, -0.008588], [5.586, 5.586, 7.898296], [5.655823, 5.593849, 15.827498], [2.793, 2.793, 7.898296], [2.845708, 2.802139, 15.801295], [5.660574, 5.577658, 3.973344], [5.586, 5.586, 11.847444], [5.55602, 5.669016, 19.837782], [2.845362, 2.78208, 3.956173], [2.793, 2.793, 11.847444], [2.832501, 2.881579, 19.775968], [2.81263, 5.572249, 1.995955], [2.792958, 5.585923, 9.87287], [2.801238, 5.60535, 17.788557], [5.596184, 2.766403, 2.079246], [5.586018, 2.792976, 9.87287], [5.604798, 2.820424, 17.753626], [2.805605, 5.583191, 5.940394], [2.793042, 5.586077, 13.822018], [5.602936, 2.789541, 5.960396], [5.585982, 2.793024, 13.822018], [5.617994, 2.880315, 21.764783], [1.266297, 1.43467, 23.455226], [1.212867, 1.513447, 31.461762], [1.24427, 1.526676, 39.50688], [4.147089, 1.184228, 23.9677], [4.141113, 1.20608, 32.13256], [4.172486, 1.230484, 40.175842], [4.114044, 1.216774, 0.050952], [1.530601, 4.413073, 23.408973], [1.509099, 4.418687, 31.458591], [1.530061, 4.43056, 39.510736], [4.425662, 4.110199, 23.977097], [4.437345, 4.111322, 32.129388], [4.456575, 4.135368, 40.176326], [4.470198, 4.032904, 0.158543], [0.449995, 0.082719, 25.645843], [0.492581, 0.120841, 33.715497], [0.516061, 0.141024, 41.740965], [2.364875, 2.923988, 25.711174], [2.366587, 2.929107, 33.798886], [2.393084, 2.938663, 41.834383], [1.118874, 1.707649, 28.10763], [1.143393, 1.720347, 36.192924], [1.16896, 1.74414, 44.22481], [3.911513, 1.101274, 27.34817], [3.939976, 1.122642, 35.442244], [3.966248, 1.138651, 43.491368], [1.716962, 4.50328, 28.136841], [1.735921, 4.517634, 36.209115], [1.792874, 4.565659, 44.183008], [4.525059, 3.888904, 27.375608], [4.532504, 3.919927, 35.458435], [4.571292, 3.931955, 43.485471], [5.288741, 5.567887, 21.735413], [5.156888, 5.503428, 29.865071], [5.183316, 5.519434, 37.935862], [5.256728, 5.517328, 45.90308], [3.28513, 2.692617, 29.781959], [3.30931, 2.711166, 37.852473], [3.301744, 2.768145, 45.868305], [5.645865, 5.574704, 23.731384], [5.618106, 5.605384, 31.795575], [5.642892, 5.624747, 39.837248], [2.795221, 2.7877, 23.703226], [2.825106, 2.812383, 31.795575], [2.851816, 2.829627, 39.842283], [2.818861, 2.835283, -0.009454], [5.6048, 5.596476, 27.74716], [5.630949, 5.613138, 35.82568], [5.673735, 5.626861, 43.817513], [2.820906, 2.806493, 27.746833], [2.837949, 2.820138, 35.82568], [2.862107, 2.847587, 43.853061], [2.850496, 5.440911, 25.649272], [2.874422, 5.445383, 33.759795], [2.902367, 5.464884, 41.798845], [5.573071, 2.627108, 25.652187], [5.586154, 2.63243, 33.757011], [5.616124, 2.656235, 41.788573], [2.771659, 0.11102, 21.794633], [2.773676, 0.179344, 29.821834], [2.801475, 0.194892, 37.891565], [2.841132, 0.234987, 45.883866], [0.069183, 2.991622, 29.819241], [0.089743, 3.007844, 37.894348], [0.094338, 3.006576, 45.937565]]}}, "run_times": ["r²SCAN relaxation of a strained layer in the DFT code, 4 runs (20 atoms): 30 to 115 s each on 16 vCPUs (Intel Xeon).", "r²SCAN bands and permittivity of a strained layer in the DFT code, 2 runs (20 atoms): 57 to 76 s each on 16 vCPUs (AMD EPYC).", "r²SCAN, HSE06, dielectric-dependent hybrid and spin–orbit levels of a strained layer in the DFT code, 2 runs (20 atoms): 173 to 290 s each on 16 vCPUs (AMD EPYC, Intel Xeon).", "r²SCAN relaxation of the superlattice (120 atoms): 319 s on 16 vCPUs (Intel Xeon)."]}